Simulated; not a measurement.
{"formula": "Tl2Hg3S4", "space_group": "C2/c", "property": "relaxed structure and ground state", "method": {"name": "LDA", "program": "dft", "in_general": "The crystal is relaxed with density functional theory in a plane-wave PAW code, using LDA, the local density approximation, with spin. DFT starts from a learned potential's guess (PET-MAD or PET-OMat) where that lies near the starting structure, and from the starting structure too where the guess goes far. A few collinear magnetic orders are tried wherever a moment survives, and the relaxation keeps the starting symmetry unless such an order lowers it. All this is at 0 K, for perfectly ordered crystals, without zero-point energy, spin–orbit coupling, a Hubbard U or long-range dispersion forces.", "caveats": ["Spin–orbit coupling, which is left out, may narrow this gap. In our tests on 202 insulators with thallium, pooled over methods from PBE and r²SCAN to hybrids and G₀W₀, it took 0.15 eV off the gap in the median, and up to 1.0.", "Its PAW files were made for PBE, and in tests two programs' LDA formation energies typically differed by 0.01 eV per atom, and by 0.02 in oxides."]}, "values": {"volume_Å3_per_atom": 23.63, "density_g_per_cm3": 8.89, "formation_energy_eV_per_atom": -0.23, "band_gap_eV": 1.25, "least_direct_gap_eV": 1.48, "magnetic_order": "none"}, "structure": {"cell": {"a": 11.239, "b": 6.657, "c": 12.612, "beta": 115.63}, "sites": [["Tl", "8f", 0.1725, 0.081, 0.0475], ["Hg", "4e", 0, 0.1287, 0.25], ["Hg", "8f", 0.0606, 0.3822, 0.6509], ["S", "8f", 0.0926, 0.355, 0.4299], ["S", "8f", 0.1842, 0.105, 0.759]], "relaxed_in": "LDA", "starting_structure": "a measured one from the Crystallography Open Database", "before_relaxation": {"space_group": "C2/c", "cell": {"a": 11.493, "b": 6.695, "c": 12.937, "beta": 114.98}, "sites": [["Tl", "8f", 0.174, 0.0785, 0.0494], ["Hg", "4e", 0, 0.1252, 0.25], ["Hg", "8f", 0.0616, 0.3869, 0.6522], ["S", "8f", 0.0871, 0.3527, 0.4256], ["S", "8f", 0.1787, 0.1093, 0.7566]]}}, "measured": ["Measured at an unlisted temperature: a = 11.493 Å, b = 6.695 Å, c = 12.937 Å and β = 114.98° (Johnsen et al., Chemistry of Materials, 2011; COD 4000817). The relaxed volume is 5.7% smaller. In the measured cell, the relaxed fractional coordinates put every atom within 0.07 Å of its measured place."], "notes_on_the_results": {"notes": ["Relaxed Tl₂Hg₃S₄: space group C2/c, 18 atoms in the primitive cell, 23.63 Å³ per atom, 8.89 g/cm³", "Neighbours: Tl has 4 S at 2.89 to 3.21 Å, 2 Tl at 3.37 and 3.69 Å and 5 Hg at 3.39 to 3.83 Å [2 more S at 3.61 to 3.70 Å]. Hg1 has 4 S (2 at 2.54 and 2 at 2.55 Å) [HgS₄ tetrahedron, angles 105 to 114°]. Hg2 has 4 S (2 at 2.36, 1 at 2.97 and 1 at 2.98 Å, the nearest two 166° apart), 1 Hg at 3.32 Å and 1 Tl at 3.39 Å [HgS₄, with angles of 84 to 166°]. S1 has 3 Hg (1 at 2.36, 1 at 2.54 and 1 at 2.97 Å, the nearest two 97° apart) and 2 Tl at 2.94 and 3.21 Å. S2 has 3 Hg (1 at 2.36, 1 at 2.55 and 1 at 2.98 Å, the nearest two 101° apart) and 2 Tl at 2.89 and 3.09 Å.", "Formation energy: −0.230 eV per atom, from hcp Tl (space group P6_3/mmc), solid Hg (space group R-3m) and orthorhombic S₈ (space group Fddd).", "Magnetism: no moments survive from a start with parallel spins.", "Band gap (LDA): 1.25 eV, indirect, from a point near k = (0.8, 0.37, −0.25) to Γ. The least direct gap is 1.48 eV, at Γ. Spin–orbit coupling, which is left out, may narrow this gap. In our tests on 202 insulators with thallium, pooled over methods from PBE and r²SCAN to hybrids and G₀W₀, it took 0.15 eV off the gap in the median, and up to 1.0. Here k is in the reciprocal axes of the conventional cell."]}, "run_times": {"this_calculation": ["LDA single point (18 atoms, 24 k-points, spin-polarised): 10 s on 4 vCPUs (AMD EPYC).", "LDA relaxation (18 atoms, 24 k-points, 9 steps): 26 s on 4 vCPUs (AMD EPYC).", "LDA relaxation (18 atoms, 96 k-points, 3 steps): 9 s on 16 vCPUs (AMD EPYC).", "LDA single point with band energies, 4 runs (18 atoms, 24 k-points): from 6 s (bands at 10 k-points) to 13 s (bands at 41 k-points) on 4 vCPUs (AMD EPYC), summing to 39 s.", "Together these used 7.4 vCPU-minutes."]}}